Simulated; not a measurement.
{"formula": "LaMnSi2", "space_group": "Cmcm", "property": "barrier to an atom's migration", "of": {"atom": "Si", "mechanism": "vacancy", "path": "the easiest"}, "method": {"name": "r²SCAN in a supercell, on paths from nudged elastic bands in the learned potential PET-OMat", "program": "The DFT code, with UPET 0.3.1 and ASE 3.30 for the paths", "known_error": "For vacancies in eight pure metals in our tests, plain r²SCAN missed measured barriers by 0.12 eV on average."}, "notes": ["The barrier is the least energy, above the lowest form of one isolated vacancy, at which the hops that were found join into an endless path. The energy to make the vacancy, its binding to other defects, and zero-point motion are left out.", "The supercell has 128 atoms and repeats every 11.9 Å, with the crystal's lattice held. The vacancy is neutral, since the crystal is a metal.", "The potential's own figures and the size corrections come from structures that the learned potential PET-OMat relaxed and DFT didn't. The potential was trained on PBE.", "Only hops between Si's own sites were tried, though in an alloy a path through another element's may be lower.", "Each energy has its own size correction, for the strain between the defect and its periodic copies, which the potential finds in a cell of 256 atoms.", "An element's sites are numbered in the order in which the structure lists them.", "The search follows a limited number of forms and hops, and can miss a lower path.", "Fixed settings of the search for hops, unless a run says otherwise: BFGS relaxes the defect's forms to 0.015 eV/Å or for 150 steps, whichever comes first. Each hop is first relaxed halfway along, in up to 5 of the roomiest ways past the atoms in between. Only hops that may bear on a barrier, and a few more, get a band, by one of those ways. Another way gets one only if its middle lies below that band's top, so a lower way can be missed. A band starts with 5 to 9 images between its ends, and has springs of 1 eV/Å² and the improved tangent. FIRE moves it to 0.3 eV/Å or for 25 steps, and then, with its top image climbing and looser limits for the others, to 0.04 eV/Å or for 80 steps. A band that passes a resting place is split there. A top image that hasn't settled is then moved on its own, by BFGS. A hop is given up if its ends relax to other places, if over 0.12 eV/Å is left on its top image, or if an atom jumps over 2.2 Å between images. In a larger cell BFGS relaxes each form and saddle to 0.01 eV/Å or for 110 steps, with a saddle kept from moving along its unstable mode, or along its band if none is found. It counts as lost there if its fastest atom's distance to one of its 4 nearest neighbours changes by over 0.3 Å. Any band still running 120 minutes into the search is stopped, and so is any relaxation at 180 minutes.", "Fixed settings of the denser bands in PET-OMat: up to 12 hops that still have no saddle, and may decide the easiest path or the barrier that was asked for, get such bands from two starts, and keep the lower. Those have 7 to 35 images between their ends, whatever number the run has set, and springs of 5 eV/Å². FIRE moves them whole for up to 250 steps, and only then do their top images climb, by BFGS. They are given up 220 minutes into the search, and in this potential the search's other two limits on time are 180 minutes longer than usual.", "Fixed settings of DFT's correction of a hop: it takes up to 10 quasi-Newton steps, which start from the potential's force constants and move no atom over 0.2 Å. They end once the next is predicted to change the energy by under 0.02 eV, or 0.06 after the last that is allowed, and that change is added. A saddle whose first forces reach 0.15 eV/Å (rms) is also tested by a step off it, if any step is left.", "The remaining notes are on the crystal's structure and ground state.", "r²SCAN can give a metal moments that are too large, or that the real one lacks, and can choose the wrong order."], "caution": "Some of these results are doubtful; see the notes after them.", "structure": {"cell": {"a": 4.268, "b": 17.694, "c": 4.159}, "sites": [["La", "4c", 0, 0.0995, 0.25], ["Mn", "4c", 0, 0.7508, 0.25], ["Si", "4c", 0, 0.3272, 0.25], ["Si", "4c", 0, 0.4668, 0.25]], "relaxed_in": "r²SCAN", "starting_structure": "a measured one from the Crystallography Open Database"}, "values": {"barrier_eV": 1.0, "path_crosses_the_crystal": "along c", "hops_calculated_in_DFT": [{"between": "Si2 and Si2", "length_Å": 2.39, "direction": "in the bc plane", "saddle_above_the_lowest_form_eV": 1.0}], "neighbours_of_the_moving_atom": {"at_the_limiting_saddle": "4 La at 3.01 Å and 4 Si at 3.08 to 3.17 Å", "nearest_other_atom_there": "La at 4.12 Å", "nearest_La_there_had_they_not_moved": "2.96 Å", "nearest_La_when_it_is_on_its_lattice_site": "6 at 3.19 Å"}, "size_correction_in_the_barrier_eV": 0.01, "by_the_learned_potential_alone": {"barrier_eV": 1.09, "energies_along_the_limiting_hop_without_size_correction_eV": [0.0, 0.28, 0.8, 1.09, 0.78, 0.26, 0.01], "limiting_hop_bows_by_Å": 0.0}}, "ground_state": {"method": "r²SCAN", "program": "dft", "energy_above_hull_meV_per_atom": 0, "magnetic_order": "antiferromagnetic"}, "notes_on_the_results": {"notes": ["As the potential relaxes it, without DFT, the vacancy is lowest at Si2. It is 2.19 eV higher at Si1.", "The supercell's net moment is 0.0 μB with the vacancy at rest, and 0.3 at the saddle. Each was started from one pattern of spins, and other states of the spins or orbitals, which weren't searched, could shift the barrier.", "On the potential's vacancy and saddle, r²SCAN found forces of 0.06 eV/Å (rms). Relaxing them in r²SCAN moved atoms by up to 0.10 Å. That took 1 step for the vacancy and 1 step for the saddle.", "Of 9 candidate hops, the potential has a finished band for 5. The search dropped 4 of the 9 beforehand, for lying over about 5 eV halfway or for sliding to another resting place. With no correction for the cell's size, it has the limiting hop's top at 1.09 eV. The lowest hops that this calculation left to the potential are one from Si2 to Si1, of 2.47 Å along b, with its top at 2.63 eV; one from Si2 to Si2, of 4.27 Å along a, at 3.00 eV; one from Si2 to Si2, of 4.89 Å, at 3.41 eV.", "No barrier is given for all three directions, since the lowest path that was found between Si's own sites needs a hop of 4.04 Å, while Mn's lie 2.50 Å from them, so that a cycle of jumps through those, which isn't tried, may be lower.", "To the potential this lattice is stretched, with a mean tension of 4.6 GPa, which can shift its own values. PET-OMat takes no spins as input, and learned mostly from parallel ones.", "In the supercell the potential has 1.09 eV for the saddle that limits its own easiest path, and on the same structures, with no atom moved, a second potential, MACE-MPA-0, has 0.89 eV."]}, "run_times": {"this_property": ["The learned potential PET-OMat, relaxations and nudged elastic bands for a vacancy's hops, then single points of the smaller cell in MACE-MPA-0 (127 atoms, at least 5 paths, minima and saddles relaxed again with 255 atoms): 6.3 min on 16 vCPUs (AMD EPYC).", "The learned potential PET-OMat, finite-difference Hessian to precondition DFT's steps, 2 runs (127 atoms): 2.1 min each on 4 vCPUs (AMD EPYC).", "r²SCAN single point, 4 runs (127 atoms, 32 k-points, spin-polarised): 5.1 to 6.7 min each on 16 vCPUs (AMD EPYC), summing to 24 min.", "Together these used 8.2 vCPU-hours."]}}